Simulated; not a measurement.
{"series": "Ions by the loss of Me from VMeₙ, in the gas", "what_changes": "the number of Me ligands, n", "about": "These values are gathered from the members' own records, and the series may have further members that aren't given here. A pair of members is compared in the methods that have both. The methods disagree on it if two put it in opposite orders, each by more than any stated margin, and it's otherwise too close to tell if one is within that margin. Signs are counted likewise. A percentage is null where the mean size is within the margin. Agreement between methods doesn't show that they're right.", "quantities": [{"quantity": "the threshold at 0 K of dissociative attachment, with the electron on what is lost, in eV", "methods_and_checks": ["A threshold is the least energy that an electron has to bring for the parts at rest, with no barrier or resonance calculated, and a negative one means that the step gives out energy. Single points in PySCF, in a triple-zeta basis with diffuse functions (quadruple zeta for CCSD(T)), on ωB97X-D3(BJ) structures, with a shared spin–orbit shift and, unless the value is vertical, zero-point energy. A member may never have been made. Each ion has the lowest form that any start reached. Other isomers weren't searched for, and may lie lower. Thresholds of attachment aren't checked against measurements."], "members": [{"member": "e⁻ + VMe → V + CH3⁻", "note": "The methods disagree on the spin of V: the sextet is lower in PBE0-D3(BJ) and r²SCAN-D4, by up to 0.53 eV. The relaxed V is taken as the quartet in every method.", "ωB97M-V": 2.17, "PBE0-D3(BJ)": 2.71, "r²SCAN-D4": 2.86, "B2GP-PLYP-D3(BJ)": 2.14, "CCSD(T)": 2.08}, {"member": "e⁻ + VMe2 → VMe + CH3⁻", "ωB97M-V": 2.41, "PBE0-D3(BJ)": 2.42, "r²SCAN-D4": 2.41, "B2GP-PLYP-D3(BJ)": 2.44, "CCSD(T)": 2.49}, {"member": "e⁻ + VMe3 → VMe2 + CH3⁻", "ωB97M-V": 2.24, "PBE0-D3(BJ)": 2.31, "r²SCAN-D4": 2.37, "B2GP-PLYP-D3(BJ)": 2.27, "CCSD(T)": 2.29}, {"member": "e⁻ + VMe4 → VMe3 + CH3⁻", "ωB97M-V": 2.09, "PBE0-D3(BJ)": 2.25, "r²SCAN-D4": 2.47, "B2GP-PLYP-D3(BJ)": 2.39, "CCSD(T)": 2.36}], "agreement": {"margin": 0.05, "all methods": {"on_each_member's_sign": {"agree": 4, "disagree": 0}, "on_each_pair's_order": {"agree": 0, "disagree": 5, "too_close_to_tell": 1}}, "PBE0-D3(BJ) against ωB97M-V": {"on_each_member's_sign": {"agree": 4, "disagree": 0}, "on_each_pair's_order": {"agree": 4, "disagree": 2}, "mean_difference": 0.195, "mean_absolute_difference_as_percent_of_the_mean_size": 8.8, "mean_absolute_difference_in_changes_between_members_as_percent_of_their_mean_size": 163.1}, "r²SCAN-D4 against ωB97M-V": {"on_each_member's_sign": {"agree": 4, "disagree": 0}, "on_each_pair's_order": {"agree": 1, "disagree": 4, "too_close_to_tell": 1}, "mean_difference": 0.3, "mean_absolute_difference_as_percent_of_the_mean_size": 13.5, "mean_absolute_difference_in_changes_between_members_as_percent_of_their_mean_size": 225.2}, "B2GP-PLYP-D3(BJ) against ωB97M-V": {"on_each_member's_sign": {"agree": 4, "disagree": 0}, "on_each_pair's_order": {"agree": 3, "disagree": 2, "too_close_to_tell": 1}, "mean_difference": 0.0825, "mean_absolute_difference_as_percent_of_the_mean_size": 4.4, "mean_absolute_difference_in_changes_between_members_as_percent_of_their_mean_size": 96.1}, "CCSD(T) against ωB97M-V": {"on_each_member's_sign": {"agree": 4, "disagree": 0}, "on_each_pair's_order": {"agree": 4, "disagree": 2}, "mean_difference": 0.0775, "mean_absolute_difference_as_percent_of_the_mean_size": 5.5, "mean_absolute_difference_in_changes_between_members_as_percent_of_their_mean_size": 107.8}}}, {"quantity": "the threshold at 0 K of dissociative ionisation, in eV", "methods_and_checks": ["A threshold is the least energy that an electron has to bring for the parts at rest, with no barrier or resonance calculated, and a negative one means that the step gives out energy. Single points in PySCF, in a triple-zeta basis with diffuse functions (quadruple zeta for CCSD(T)), on ωB97X-D3(BJ) structures, with a shared spin–orbit shift and, unless the value is vertical, zero-point energy. A member may never have been made. Each ion has the lowest form that any start reached. Other isomers weren't searched for, and may lie lower. The check that follows covers only the members that are marked as within it. On 16 measured thresholds of dissociative ionisation (of halomethanes, three hydrides and three carbonyls), ωB97M-V is off by a mean of 0.25 eV (2.1%), which passes the limit of 3% that was set beforehand, as do its trends."], "members": [{"member": "e⁻ + VMe → V⁺ + CH3 + 2 e⁻", "ωB97M-V": 8.84, "PBE0-D3(BJ)": 9.0, "r²SCAN-D4": 9.11, "B2GP-PLYP-D3(BJ)": 8.77, "CCSD(T)": 9.0}, {"member": "e⁻ + VMe2 → VMe⁺ + CH3 + 2 e⁻", "note": "VMe⁺ keeps 1 imaginary mode, of up to 370i cm⁻¹, which pushing the atoms that way didn't remove.", "ωB97M-V": 9.14, "PBE0-D3(BJ)": 9.18, "r²SCAN-D4": 9.24, "B2GP-PLYP-D3(BJ)": 9.05, "CCSD(T)": 9.28}, {"member": "e⁻ + VMe3 → VMe2⁺ (rearranged) + CH3 + 2 e⁻", "note": "VMe2⁺ has 2 new V–H contacts at a bonding distance (2.04 Å) and 1 new C–C contact at a bonding distance (1.53 Å). So this value isn't comparable with an intact ion's.", "ωB97M-V": 8.74, "PBE0-D3(BJ)": 8.67, "r²SCAN-D4": 8.93, "B2GP-PLYP-D3(BJ)": 8.64, "CCSD(T)": 8.98}, {"member": "e⁻ + VMe4 → VMe3⁺ (rearranged) + CH3 + 2 e⁻", "note": "VMe3⁺ has 2 new V–H contacts at a bonding distance (2.03, 2.05 Å) and 1 new C–C contact at a bonding distance (1.53 Å). So this value isn't comparable with an intact ion's. ωB97M-V is 0.40 eV from CCSD(T) for this value, so the main value is unsure. CCSD(T) is unsure, since its triples move it by 0.81 eV for this value.", "ωB97M-V": 8.65, "PBE0-D3(BJ)": 8.66, "r²SCAN-D4": 9.07, "B2GP-PLYP-D3(BJ)": 8.83, "CCSD(T)": 9.05}], "agreement": {"margin": 0.05, "all methods": {"on_each_member's_sign": {"agree": 4, "disagree": 0}, "on_each_pair's_order": {"agree": 3, "disagree": 2, "too_close_to_tell": 1}}, "PBE0-D3(BJ) against ωB97M-V": {"on_each_member's_sign": {"agree": 4, "disagree": 0}, "on_each_pair's_order": {"agree": 5, "disagree": 0, "too_close_to_tell": 1}, "mean_difference": 0.035, "mean_absolute_difference_as_percent_of_the_mean_size": 0.8, "mean_absolute_difference_in_changes_between_members_as_percent_of_their_mean_size": 45.9}, "r²SCAN-D4 against ωB97M-V": {"on_each_member's_sign": {"agree": 4, "disagree": 0}, "on_each_pair's_order": {"agree": 4, "disagree": 1, "too_close_to_tell": 1}, "mean_difference": 0.245, "mean_absolute_difference_as_percent_of_the_mean_size": 2.8, "mean_absolute_difference_in_changes_between_members_as_percent_of_their_mean_size": 66.2}, "B2GP-PLYP-D3(BJ) against ωB97M-V": {"on_each_member's_sign": {"agree": 4, "disagree": 0}, "on_each_pair's_order": {"agree": 4, "disagree": 2}, "mean_difference": -0.02, "mean_absolute_difference_as_percent_of_the_mean_size": 1.2, "mean_absolute_difference_in_changes_between_members_as_percent_of_their_mean_size": 54.8}, "CCSD(T) against ωB97M-V": {"on_each_member's_sign": {"agree": 4, "disagree": 0}, "on_each_pair's_order": {"agree": 3, "disagree": 1, "too_close_to_tell": 2}, "mean_difference": 0.235, "mean_absolute_difference_as_percent_of_the_mean_size": 2.7, "mean_absolute_difference_in_changes_between_members_as_percent_of_their_mean_size": 54.8}}}, {"quantity": "the threshold at 0 K of dissociative attachment, with the electron on what remains, in eV", "methods_and_checks": ["A threshold is the least energy that an electron has to bring for the parts at rest, with no barrier or resonance calculated, and a negative one means that the step gives out energy. Single points in PySCF, in a triple-zeta basis with diffuse functions (quadruple zeta for CCSD(T)), on ωB97X-D3(BJ) structures, with a shared spin–orbit shift and, unless the value is vertical, zero-point energy. A member may never have been made. Each ion has the lowest form that any start reached. Other isomers weren't searched for, and may lie lower. Thresholds of attachment aren't checked against measurements."], "members": [{"member": "e⁻ + VMe → V⁻ + CH3", "ωB97M-V": 1.77, "PBE0-D3(BJ)": 1.84, "r²SCAN-D4": 1.82, "B2GP-PLYP-D3(BJ)": 1.76, "CCSD(T)": 1.76}, {"member": "e⁻ + VMe2 → VMe⁻ + CH3", "ωB97M-V": 1.81, "PBE0-D3(BJ)": 1.87, "r²SCAN-D4": 1.82, "B2GP-PLYP-D3(BJ)": 1.78, "CCSD(T)": 1.76}, {"member": "e⁻ + VMe3 → VMe2⁻ + CH3", "ωB97M-V": 1.72, "PBE0-D3(BJ)": 1.59, "r²SCAN-D4": 1.55, "B2GP-PLYP-D3(BJ)": 1.72, "CCSD(T)": 1.71}, {"member": "e⁻ + VMe4 → VMe3⁻ + CH3", "ωB97M-V": 1.05, "PBE0-D3(BJ)": 1.13, "r²SCAN-D4": 1.34, "B2GP-PLYP-D3(BJ)": 1.31, "CCSD(T)": 1.29}], "agreement": {"margin": 0.05, "all methods": {"on_each_member's_sign": {"agree": 4, "disagree": 0}, "on_each_pair's_order": {"agree": 3, "disagree": 0, "too_close_to_tell": 3}}, "PBE0-D3(BJ) against ωB97M-V": {"on_each_member's_sign": {"agree": 4, "disagree": 0}, "on_each_pair's_order": {"agree": 4, "disagree": 0, "too_close_to_tell": 2}, "mean_difference": 0.02, "mean_absolute_difference_as_percent_of_the_mean_size": 5.4, "mean_absolute_difference_in_changes_between_members_as_percent_of_their_mean_size": 27.5}, "r²SCAN-D4 against ωB97M-V": {"on_each_member's_sign": {"agree": 4, "disagree": 0}, "on_each_pair's_order": {"agree": 4, "disagree": 0, "too_close_to_tell": 2}, "mean_difference": 0.045, "mean_absolute_difference_as_percent_of_the_mean_size": 8.2, "mean_absolute_difference_in_changes_between_members_as_percent_of_their_mean_size": 60.9}, "B2GP-PLYP-D3(BJ) against ωB97M-V": {"on_each_member's_sign": {"agree": 4, "disagree": 0}, "on_each_pair's_order": {"agree": 4, "disagree": 0, "too_close_to_tell": 2}, "mean_difference": 0.055, "mean_absolute_difference_as_percent_of_the_mean_size": 4.7, "mean_absolute_difference_in_changes_between_members_as_percent_of_their_mean_size": 37.8}, "CCSD(T) against ωB97M-V": {"on_each_member's_sign": {"agree": 4, "disagree": 0}, "on_each_pair's_order": {"agree": 3, "disagree": 0, "too_close_to_tell": 3}, "mean_difference": 0.0425, "mean_absolute_difference_as_percent_of_the_mean_size": 4.9, "mean_absolute_difference_in_changes_between_members_as_percent_of_their_mean_size": 37.3}}}]}